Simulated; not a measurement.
{"formula": "Sc5Mg4Ag", "space_group": "P4/mmm", "property": "electric field gradients and quadrupole couplings", "method": {"name": "r²SCAN", "program": "dft", "known_error": "In our tests on 74 crystals, none a known magnet or with a U, 83 quadrupole couplings lay typically 10% from the measured ones, but small ones can be far off, and in four salts with nearly degenerate d orbitals Fe's Mössbauer splittings were mostly 1.6 to 3 times too large."}, "notes": ["The gradients are for atoms at rest. Vzz is the tensor's principal value of largest size. A coupling is the size of eQVzz/h, for the isotope's tabulated quadrupole moment Q (Stone, IAEA, INDC(NDS)-0833, 2021). A site's number counts its element's sites in the structure's order.", "The gradients are those of the magnetic state, whose order, uneven filling of the orbitals or slight distortion can give a site a gradient or an asymmetry that the structure's symmetry forbids. Where it makes a site's atoms differ, the largest is given. An NQR line leaves out the hyperfine field of that order, which would split it."], "caution": "Some of these results are doubtful; see the notes after them.", "structure": {"cell": {"a": 3.534, "c": 18.042}, "sites": [["Sc", "1a", 0, 0, 0], ["Sc", "2g", 0, 0, 0.2055], ["Sc", "2g", 0, 0, 0.4099], ["Mg", "2h", 0.5, 0.5, 0.1028], ["Mg", "2h", 0.5, 0.5, 0.306], ["Ag", "1d", 0.5, 0.5, 0.5]], "relaxed_in": "r²SCAN", "starting_structure": "a calculated one from the Alexandria database"}, "values": {"sites": {"Sc1": {"Vzz_1e21_V_per_m2": 0.34, "asymmetry": 0.0, "Vzz_axis": "along c", "isotope": "45Sc", "quadrupole_coupling_size_MHz": 1.8, "highest_NQR_line_MHz": 0.386}, "Sc2": {"Vzz_1e21_V_per_m2": 0.43, "asymmetry": 0.0, "Vzz_axis": "along c", "isotope": "45Sc", "quadrupole_coupling_size_MHz": 2.29, "highest_NQR_line_MHz": 0.49}, "Sc3": {"Vzz_1e21_V_per_m2": 0.5, "asymmetry": 0.0, "Vzz_axis": "along c (towards a neighbouring Sc)", "isotope": "45Sc", "quadrupole_coupling_size_MHz": 2.68, "highest_NQR_line_MHz": 0.573}, "Mg1": {"Vzz_1e21_V_per_m2": 0.01}, "Mg2": {"Vzz_1e21_V_per_m2": 0.26, "asymmetry": 0.0, "isotope": "25Mg", "quadrupole_coupling_size_MHz": 1.26, "highest_NQR_line_MHz": 0.378}, "Ag": {"Vzz_1e21_V_per_m2": -3.19, "asymmetry": 0.0}}}, "ground_state": {"method": "r²SCAN", "program": "dft", "energy_above_hull_meV_per_atom": 5, "magnetic_order": "ferrimagnetic", "kind_of_order_is_decided_in_this_method": false}, "notes_on_the_results": {"notes": ["At Mg1, Mg2 and Ag, a coarser mesh of k-points may change the gradient by up to a quarter, or by 0.04 × 10²¹ V/m² where it is small.", "At Mg1 the asymmetry comes out as 0.00, and 25Mg's coupling and highest NQR line as 0.041 and 0.012 MHz. Only Vzz is given as a value, and it shows only that the gradient is near zero, since in a metal so small a one may be mostly the k-mesh's noise.", "The remaining notes are on the crystal's structure and ground state.", "The magnetic order is undecided, since the lowest states are too close to rank with confidence. DFT often gives a metal weak moments that the real one lacks, so this one's may not be real."]}, "run_times": {"this_property": ["r²SCAN single point with electric field gradients, 2 runs (10 atoms, spin-polarised): 34 s (900 k-points) and 52 s (1,734 k-points) on 16 vCPUs (AMD EPYC)."]}}